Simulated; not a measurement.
{"formula": "C16H14CuI2N2O5", "space_group": "P-1", "property": "orbital make-up of the electronic states", "method": {"name": "r²SCAN+rVV10, with Löwdin's projections of the states", "program": "our DFT code", "known_error": "In our tests on 61 crystals, our DFT code and VASP agreed within 0.05 eV on a centre and 1 point on a share nine times in ten, but another choice of orbitals often changes a share by 10 to 60% of itself, and typically moves a centre by 0.1 eV, or by 0.3 for an early metal's d and 0.7 for a metal's p."}, "notes": ["Our DFT code projects the states on free atoms' orbitals, made orthogonal by Löwdin's method, and our own script averages over energy, so counts and shares are approximate.", "A shell's centre is the mean energy of the middle 80% of its filled states, over all its element's atoms, and its marks are the means around their 10% and 90% points. Its count includes its share of the bonds, so a formally empty shell has one too.", "Energies are from the valence-band top, and states are counted down to −12 eV. A shell may have gaps between its marks, so its centre is a mean and needn't be a level. Weight in a distant band can pull a mark far out, and the centre too.", "The shares of the highest filled and the lowest empty state are means over any states that are degenerate with them. Those within 0.3 eV can differ, since a flatter band nearby can outweigh that state.", "The rest of the states lies in shells that aren't named, such as most elements' outer s, or in no orbital, as between the atoms. Most metals' empty p shells aren't projected on, so their neighbours' counts and shares take in part of that weight.", "These states are calculated without spin–orbit coupling, which would split I 5p.", "The remaining notes are on the crystal's structure and ground state.", "r²SCAN binds monovalent Cu in oxides too weakly against divalent Cu and the metal, by about 0.1 eV for each Cu atom in our test against measurement. So it makes Cu₂O unstable against CuO and Cu, though the real one is stable. r²SCAN binds monovalent Cu in halides too weakly against divalent Cu and the metal, by 0.3 to 0.5 eV for each Cu atom in our tests against measurement. So it makes the real CuCl, CuBr and CuI unstable, and halides with less Cu too stable.", "Without a U, the gap in r²SCAN+rVV10 of a compound with moments on an open d shell can be several times too narrow.", "r²SCAN+rVV10 can choose the wrong magnetic order, or give one to a crystal that really has none."], "caution": "Some of these results are doubtful; see the notes after them.", "values": {"filled_shells": {"N 2p": {"electrons_per_atom": 3.6, "centre_eV": -5.23, "lower_mark_eV": -10.2, "upper_mark_eV": -1.6}, "H 1s": {"electrons_per_atom": 0.6, "centre_eV": -6.13, "lower_mark_eV": -9.7, "upper_mark_eV": -3.4}, "Cu 3d": {"electrons_per_atom": 9.3, "centre_eV": -1.89, "lower_mark_eV": -4.2, "upper_mark_eV": -0.3}, "C 2p": {"electrons_per_atom": 2.6, "centre_eV": -5.33, "lower_mark_eV": -9.6, "upper_mark_eV": -1.7}, "O 2p": {"electrons_per_atom": 4.8, "centre_eV": -3.58, "lower_mark_eV": -7.5, "upper_mark_eV": -0.8}, "I 5p": {"electrons_per_atom": 5.0, "centre_eV": -1.38, "lower_mark_eV": -4.0, "upper_mark_eV": -0.5}}, "shares_within_0.3_eV_of_the_valence_band_top_percent": {"Cu 3d": 41, "O 2p": 29, "N 2p": 9, "C 2p": 8, "I 5p": 7, "H 1s": 1, "the rest": 5}, "shares_within_0.3_eV_of_the_conduction_band_bottom_percent": {"Cu 3d": 60, "O 2p": 13, "N 2p": 12, "C 2p": 4, "I 5p": 2, "H 1s": 1, "the rest": 9}, "shares_of_the_highest_filled_state_percent": {"Cu 3d": 53, "O 2p": 33, "C 2p": 9, "N 2p": 1, "I 5p": 1, "the rest": 3}, "shares_of_the_lowest_empty_state_percent": {"Cu 3d": 60, "N 2p": 13, "O 2p": 12, "C 2p": 4, "I 5p": 2, "H 1s": 1, "the rest": 9}, "other_spins_edge_below_the_valence_band_top_eV": 0.0, "other_spins_edge_above_the_conduction_band_bottom_eV": 0.58, "top_and_bottom_have_opposite_spins": false}, "structure": {"cell": {"a": 9.194, "b": 10.537, "c": 11.034, "alpha": 66.42, "beta": 67.1, "gamma": 72.82}, "sites": [["N", "2i", 0.1037, 0.1767, 0.0152], ["N", "2i", 0.3972, 0.1464, 0.8463], ["H", "2i", 0.0781, 0.4097, 0.4451], ["H", "2i", 0.1045, 0.1398, 0.7155], ["H", "2i", 0.0998, 0.6953, 0.9072], ["H", "2i", 0.1186, 0.4478, 0.0745], ["H", "2i", 0.1474, 0.6985, 0.1981], ["H", "2i", 0.1743, 0.3746, 0.2815], ["H", "2i", 0.2412, 0.8912, 0.7332], ["H", "2i", 0.2415, 0.9966, 0.3208], ["H", "2i", 0.2818, 0.4858, 0.9582], ["H", "2i", 0.3288, 0.4553, 0.4237], ["H", "2i", 0.3485, 0.2176, 0.1613], ["H", "2i", 0.42, 0.669, 0.0314], ["H", "2i", 0.4124, 0.7656, 0.3078], ["H", "2i", 0.477, 0.395, 0.5061], ["Cu", "2i", 0.2391, 0.3184, 0.8716], ["C", "2i", 0.0466, 0.4737, 0.7096], ["C", "2i", 0.0423, 0.8029, 0.8985], ["C", "2i", 0.0456, 0.0511, 0.7897], ["C", "2i", 0.0614, 0.4006, 0.3567], ["C", "2i", 0.1109, 0.9247, 0.121], ["C", "2i", 0.121, 0.9149, 0.7997], ["C", "2i", 0.1798, 0.0433, 0.0247], ["C", "2i", 0.2021, 0.7886, 0.1224], ["C", "2i", 0.3374, 0.027, 0.9318], ["C", "2i", 0.3521, 0.7726, 0.0314], ["C", "2i", 0.3614, 0.9933, 0.2479], ["C", "2i", 0.424, 0.892, 0.9333], ["C", "2i", 0.4205, 0.1156, 0.1612], ["C", "2i", 0.4316, 0.5431, 0.7198], ["C", "2i", 0.4486, 0.3949, 0.4193], ["C", "2i", 0.4559, 0.8636, 0.2417], ["O", "2i", 0.0554, 0.4686, 0.8251], ["O", "2i", 0.1176, 0.3835, 0.652], ["O", "2i", 0.2263, 0.4062, 0.0281], ["O", "2i", 0.3939, 0.4338, 0.7236], ["O", "2i", 0.3857, 0.593, 0.8156], ["I", "2i", 0.0539, 0.7815, 0.5579], ["I", "2i", 0.4278, 0.1833, 0.4598]], "relaxed_in": "r²SCAN+rVV10", "starting_structure": "a measured one from the Crystallography Open Database"}, "ground_state": {"method": "r²SCAN+rVV10", "program": "our DFT code", "energy_above_hull_meV_per_atom": 229, "magnetic_order": "ferromagnetic", "kind_of_order_is_decided_in_this_method": false}, "notes_on_the_results": {"notes": ["What a shell has below the lowest energy that is counted, as in the 2s bands of N, O and F, is left out, so its count can be short. That limit may run through a band here, so the marks and centres of N 2p may depend on it.", "The remaining notes are on the crystal's structure and ground state.", "Its volume ends 5% smaller than in the measured structure from which it began. The calculation leaves out thermal and zero-point expansion.", "The magnetic order is undecided, since the lowest states are too close to rank with confidence."]}, "run_times": {"this_property": ["Our DFT code, r²SCAN+rVV10 single point with density of states (80 atoms, 3×3×3 k-mesh, 252-point k-mesh for the density of states, spin-polarised): 19 min on 16 vCPUs (Intel Xeon)."]}}